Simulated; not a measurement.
{"formula": "Ho2CuB4O10", "space_group": "P2_1/c", "property": "lattice thermal conductivity", "of": {"temperature_K": 300}, "method": {"name": "the phonons' Boltzmann equation with three-phonon, four-phonon and isotope scattering but none by spins, and wave-like tunnelling between branches, on forces from r²SCAN", "program": "Our DFT code, phono3py 4.13 and FourPhonon 1.3, with our own scripts for the force constants", "known_error": "In our test of r²SCAN near 300 K on 44 crystals that are bonded in three dimensions, it lay typically 13% above single crystals' measured values and 50% above polycrystals', and one in ten was off by a factor of 2. None of those was a metal or a magnet, or held hydrogen."}, "notes": ["The conductivity is a mean over directions, for the perfect lattice as it is at 0 K, whether or not that survives to this temperature.", "The force constants were fitted to the forces in 70 randomly displaced supercells, with Born charges found by perturbation theory in our DFT code with PBEsol+U, on the crystal as relaxed in that, with a U of 7 eV on Cu.", "The forces are those of the ferromagnetic state that was calculated, at 0 K. Heat that the spins carry is left out, and so is their scattering of phonons. That scattering would lower the lattice's part, above all where the spins are disordered. In our test at 300 K, MnF₂, MnO and MnTe, and NiO and Fe₂O₃ with a U, came out at 0.7 to 1.4 times their measured conductivities, but Cr₂O₃ at 3.4 times.", "The strongest bonds set the cubic forces' share, which says little of a loosely held atom.", "The carriers' medians are weighted by the heat that each mode carries, and that of the free path needn't be the product of the other two. These medians follow whichever modes still carry the heat, so more scattering can raise them.", "Branches are counted from the lowest at each wavevector.", "The phonons' mesh has 135 wavevectors, and a listed mode's share of the heat is that of all its equivalent wavevectors together. The modes nearest Γ also stand for the longer waves that the mesh misses, so their shares, and those of the lowest frequencies, depend on the mesh.", "Tunnelling between branches is in the conductivity, and is left out of the shares of the heat and of the medians.", "The 4f levels of Ho, which scatter phonons and hold heat in a real crystal, are left out.", "The heat capacity and the diffusivity too are the vibrations' alone.", "Wavevectors q are in the reciprocal axes of the conventional cell.", "Our tests of these vibrations against measurement had no crystal with a partly filled 4f shell in the core.", "The remaining notes are on the crystal's structure and ground state.", "Ho is calculated as trivalent, with its 4f electrons held in the core, so their moment and levels are left out. Its PAW file is pslibrary's, regenerated with an added f projector that was set by agreement with VASP.", "r²SCAN can choose the wrong magnetic order, or give one to a crystal that really has none."], "caution": "Some of these results are doubtful; see the notes after them.", "values": {"conductivity_W_per_m_K": 7.6, "conductivity_by_axis_W_per_m_K": null, "isotopically_pure_conductivity_W_per_m_K": 7.7, "conductivity_in_100_nm_grains_W_per_m_K": 4.5, "frequency_below_which_heat_is_carried_in_100_nm_grains_cm-1": {"50%": 86, "90%": 460}, "percent_of_heat_by_the_lowest_three_branches_in_100_nm_grains": 54, "lattice_thermal_diffusivity_mm2_per_s": 2.8, "isochoric_heat_capacity_MJ_per_m3_K": 2.73, "heat_carriers": {"median_free_path_nm": 74, "median_speed_km_per_s": 3.5, "median_lifetime_ps": 22, "percent_of_heat_capacity_that_carries_half_the_heat": 0.39}, "frequency_below_which_heat_is_carried_cm-1": {"50%": 64, "90%": 289}, "percent_of_heat_by_frequency_cm-1": {"0 to 50": 23, "50 to 100": 51, "100 to 150": 10, "150 to 200": 2, "200 to 250": 2, "250 to 300": 3, "300 to 350": 1, "350 to 400": 1, "400 to 450": 1, "450 to 500": 1, "over 500": 5}, "percent_of_heat_by_branch": {"1": 25, "2": 30, "3": 18, "4": 1, "5": 1, "6": 2, "7 to 102": 22}, "modes_that_carry_the_most_heat": [{"branch": 3, "at": "q = (1/9, 0, 0)", "equivalent_wavevectors": 2, "frequency_cm-1": 58, "speed_km_per_s": 6.8, "lifetime_ps": 44, "percent_of_heat": 7.9}, {"branch": 3, "at": "q = (0, 1/5, 0)", "equivalent_wavevectors": 2, "frequency_cm-1": 65, "speed_km_per_s": 6.3, "lifetime_ps": 33, "percent_of_heat": 6.2}, {"branch": 2, "at": "q = (0, 1/5, 0)", "equivalent_wavevectors": 2, "frequency_cm-1": 40, "speed_km_per_s": 4.0, "lifetime_ps": 74, "percent_of_heat": 5.6}, {"branch": 1, "at": "q = (1/9, 1/5, 0)", "equivalent_wavevectors": 4, "frequency_cm-1": 49, "speed_km_per_s": 3.5, "lifetime_ps": 54, "percent_of_heat": 5.5}, {"branch": 1, "at": "q = (0, 0, 1/3)", "equivalent_wavevectors": 2, "frequency_cm-1": 50, "speed_km_per_s": 3.7, "lifetime_ps": 46, "percent_of_heat": 4.4}, {"branch": 2, "at": "q = (1/9, 1/5, 0)", "equivalent_wavevectors": 4, "frequency_cm-1": 51, "speed_km_per_s": 3.7, "lifetime_ps": 37, "percent_of_heat": 4.2}, {"branch": 2, "at": "q = (1/9, 0, 0)", "equivalent_wavevectors": 2, "frequency_cm-1": 34, "speed_km_per_s": 4.0, "lifetime_ps": 52, "percent_of_heat": 3.3}, {"branch": 2, "at": "q = (0, 0, 1/3)", "equivalent_wavevectors": 2, "frequency_cm-1": 50, "speed_km_per_s": 4.0, "lifetime_ps": 28, "percent_of_heat": 3.1}], "heat_capacity_weighted_anharmonic_linewidth_percent_of_frequency": 1.2, "cubic_forces_at_classical_thermal_displacements_percent_of_harmonic": 11, "four_phonon_percent_of_heat_carrying_phonons_scattering": 5, "tunnelling_percent_of_conductivity": 7}, "structure": {"cell": {"a": 4.548, "b": 7.222, "c": 9.293, "beta": 90.47}, "sites": [["Ho", "4e", 0.0029, 0.1042, 0.6658], ["Cu", "2a", 0, 0, 0], ["B", "4e", 0.4625, 0.7322, 0.0812], ["B", "4e", 0.4702, 0.0982, 0.1613], ["O", "4e", 0.2151, 0.5897, 0.3355], ["O", "4e", 0.2317, 0.6107, 0.0422], ["O", "4e", 0.3222, 0.5878, 0.6378], ["O", "4e", 0.3401, 0.166, 0.2994], ["O", "4e", 0.3549, 0.2209, 0.046]], "relaxed_in": "r²SCAN", "starting_structure": "a measured one from the Crystallography Open Database"}, "ground_state": {"method": "r²SCAN", "program": "our DFT code", "energy_above_hull_meV_per_atom": 1, "magnetic_order_without_4f_moments": "ferromagnetic", "kind_of_order_is_decided_in_this_method": false}, "notes_on_the_results": {"notes": ["The values by direction aren't settled, since the mesh of phonons is too coarse for them.", "The conductivity would be 5% higher without four-phonon scattering, and unchanged in the relaxation-time approximation.", "Our own correction for the longest sound waves, which phono3py's mesh samples poorly, gives 20% of the conductivity.", "The grains' walls are taken to scatter every phonon. The conductivity in grains includes 0.56 W/(m K) of tunnelling, which was calculated again with the walls' scattering added to the modes' widths.", "Tunnelling isn't calculated again for the mean values without four-phonon scattering and with one isotope of each element, but is held at 0.56 W/(m K).", "By the fitted force constants, the lowest optical mode at Γ is 91 cm⁻¹, with 77% of its kinetic energy on Ho and 16% on Cu; and the lowest mode of the waves that double the cell, at q = (0, 0, 1/2), is 69 cm⁻¹, moving the atoms mostly along b, with 72% of its kinetic energy on Ho and 15% on O. A mode can be low because its atoms are heavy, so these shares needn't show which atom is held most loosely.", "A separate calculation of its harmonic spectrum, by frozen waves, found no imaginary mode at its own wavevectors.", "The remaining notes are on the crystal's structure and ground state.", "The magnetic order is undecided, since the lowest states are too close to rank with confidence.", "Without a U, the gap in r²SCAN of a compound with moments on an open d shell can be several times too narrow."]}, "run_times": {"this_property": ["Drawing of randomly displaced supercells: 5 s on 4 vCPUs (Intel Xeon).", "Our DFT code, r²SCAN single point, 74 runs (spin-polarised): from 27 s (102 atoms, 2×2×2 k-mesh) to 2.4 min (170 atoms, 12 k-points) on 16 vCPUs, summing to 70 min.", "Our DFT code, PBEsol+U single point, 2 runs (34 atoms, 36 k-points, spin-polarised): 33 to 38 s each on 4 vCPUs (AMD EPYC).", "Our DFT code, PBEsol+U single point (34 atoms, 120 k-points, spin-polarised): 32 s on 16 vCPUs (AMD EPYC).", "Our DFT code, PBEsol+U search for the lowest filling of the orbitals (34 atoms, 8 k-points, spin-polarised, light settings): 19 s on 4 vCPUs (AMD EPYC).", "Our DFT code, PBEsol+U relaxation (34 atoms, 36 k-points, spin-polarised, 7 steps): 61 s on 16 vCPUs (AMD EPYC).", "Our DFT code, PBEsol+U single point with band energies, 2 runs (34 atoms, 120 k-points, spin-polarised): 34 s (bands at 89 k-points) and 37 s (bands at 40 k-points) on 16 vCPUs (AMD EPYC).", "Our DFT code, PBEsol+U DFPT permittivity and Born charges with their ground state (34 atoms, 48 k-points, 96-point k-mesh for the field's response in a reduced basis, spin-polarised): 5.2 min on 16 vCPUs (AMD EPYC).", "phono3py and FourPhonon, phonon Boltzmann transport with three-phonon scattering and randomly sampled four-phonon processes, after a fit of force constants to given forces (34 atoms, 135 three-phonon q-points): 9.7 min on 16 vCPUs (AMD EPYC).", "Together these used 24 vCPU-hours."]}}